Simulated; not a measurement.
{"formula": "NiCo(TeO3)2", "space_group": "C2", "property": "lattice thermal conductivity", "of": {"temperature_K": 600}, "method": {"name": "the phonons' Boltzmann equation with three-phonon, four-phonon and isotope scattering but none by spins, and wave-like tunnelling between branches, on forces from r²SCAN+U", "program": "The DFT code, phono3py 4.13 and FourPhonon 1.3, with our own scripts for the force constants", "known_error": "In our test of r²SCAN near 300 K on 7 crystals with such strongly damped phonons, it was typically a factor of 1.4 from the measured value, and mostly too low. None of those was a metal or a magnet, or held hydrogen."}, "notes": ["The crystal is taken as perfectly ordered, and any mixing of its elements on one kind of site, as in a solid solution, would usually lower the conductivity, and greatly if their masses differ widely.", "The conductivity is a mean over directions, for the perfect lattice as it is at 0 K, whether or not that survives to this temperature.", "The force constants were fitted to the forces in 142 randomly displaced supercells, with Born charges found by perturbation theory with PBEsol+U, on the crystal as relaxed in that, with a U of 3.32 eV on Co and 6.2 eV on Ni.", "The forces are those of the ferrimagnetic state that was calculated, at 0 K. Heat that the spins carry is left out, and so is their scattering of phonons. That scattering would lower the lattice's part, above all where the spins are disordered. In our test at 300 K, MnF₂, MnO and MnTe, and NiO and Fe₂O₃ with a U, came out at 0.7 to 1.4 times their measured conductivities, but Cr₂O₃ at 3.4 times.", "The strongest bonds set the cubic forces' share, which says little of a loosely held atom.", "The carriers' medians are weighted by the heat that each mode carries, and that of the free path needn't be the product of the other two. These medians follow whichever modes still carry the heat, so more scattering can raise them.", "The carriers' speed along a direction is only its part that way, and the figures that name no direction are of the mean.", "Branches are counted from the lowest at each wavevector.", "The phonons' mesh has 810 wavevectors, and a listed mode's share of the heat is that of all its equivalent wavevectors together. The modes nearest Γ also stand for the longer waves that the mesh misses, so their shares, and those of the lowest frequencies, depend on the mesh. The four-phonon rates are sampled at random, so the lifetime and share of a mode that is scattered mostly that way can be far off.", "Tunnelling between branches is in the conductivity, and is left out of the shares of the heat and of the medians.", "An element's sites are numbered in the order in which the structure lists them.", "The heat capacity and the diffusivity too are the vibrations' alone.", "Wavevectors q are in the reciprocal axes of the conventional cell.", "The values leave out spin–orbit coupling.", "The remaining notes are on the crystal's structure and ground state.", "In our tests on oxides, the gap in r²SCAN with a U missed measured ones by 0.5 eV on average, and was about as often too wide as too narrow.", "r²SCAN+U can choose the wrong magnetic order, or give one to a crystal that really has none."], "caution": "Some of these results are doubtful; see the notes after them.", "structure": {"cell": {"a": 9.413, "b": 6.586, "c": 5.826, "beta": 127.56}, "sites": [["Ni", "2a", 0, 0, 0], ["Co", "2b", 0, 0.5864, 0.5], ["Te", "4c", 0.2329, 0.1677, 0.7704], ["O", "4c", 0.0406, 0.2022, 0.7845], ["O", "4c", 0.071, 0.7484, 0.839], ["O", "4c", 0.2325, 0.443, 0.6734]], "relaxed_in": "r²SCAN+U (U = 2.4 eV on Ni and 2.3 eV on Co)", "starting_structure": "a calculated one from the Alexandria database"}, "values": {"conductivity_W_per_m_K": 1.5, "conductivity_by_axis_W_per_m_K": {"a": 1.8, "b": 0.93, "c": 1.4}, "principal_conductivities_W_per_m_K": [0.93, 1.4, 2.1], "isotopically_pure_conductivity_W_per_m_K": 1.5, "conductivity_in_100_nm_grains_W_per_m_K": 1.3, "conductivity_by_axis_within_one_100_nm_grain_W_per_m_K": {"a": 1.6, "b": 0.83, "c": 1.2}, "frequency_below_which_heat_is_carried_in_100_nm_grains_cm-1": {"50%": 52, "90%": 318}, "percent_of_heat_by_the_lowest_three_branches_in_100_nm_grains": 71, "lattice_thermal_diffusivity_mm2_per_s": 0.55, "isochoric_heat_capacity_MJ_per_m3_K": 2.7, "heat_carriers": {"median_free_path_nm": 8.9, "median_speed_km_per_s": 2.2, "median_lifetime_ps": 3.7, "percent_of_heat_capacity_that_carries_half_the_heat": 0.78}, "heat_carriers_along_the_best_direction": {"median_speed_km_per_s": 1.8, "median_lifetime_ps": 3.4, "percent_of_heat_capacity_that_carries_half_the_heat": 0.63}, "heat_carriers_along_the_worst_direction": {"median_speed_km_per_s": 1.5, "median_lifetime_ps": 3.5, "percent_of_heat_capacity_that_carries_half_the_heat": 0.39}, "frequency_below_which_heat_is_carried_cm-1": {"50%": 42, "90%": 242}, "percent_of_heat_by_frequency_cm-1": {"0 to 50": 56, "50 to 100": 25, "100 to 150": 5, "150 to 200": 2, "200 to 250": 2, "250 to 300": 1, "300 to 350": 2, "350 to 400": 1, "400 to 450": 1, "450 to 500": 2, "over 500": 4}, "percent_of_heat_by_branch": {"1": 22, "2": 30, "3": 24, "4": 5, "5": 3, "6": 1, "7 to 30": 16}, "modes_that_carry_the_most_heat": [{"branch": 3, "at": "q = (1/5, 0, −1/9)", "equivalent_wavevectors": 2, "frequency_cm-1": 34, "speed_km_per_s": 4.3, "lifetime_ps": 14, "percent_of_heat": 3.4}, {"branch": 3, "at": "q = (1/5, 1/9, −1/9)", "equivalent_wavevectors": 4, "frequency_cm-1": 40, "speed_km_per_s": 3.9, "lifetime_ps": 8.5, "percent_of_heat": 2.7}, {"branch": 3, "at": "q = (0, 1/9, 0)", "equivalent_wavevectors": 2, "frequency_cm-1": 18, "speed_km_per_s": 3.3, "lifetime_ps": 24, "percent_of_heat": 2.2}, {"branch": 2, "at": "q = (1/5, 0, 0)", "equivalent_wavevectors": 2, "frequency_cm-1": 25, "speed_km_per_s": 2.6, "lifetime_ps": 24, "percent_of_heat": 2.2}, {"branch": 2, "at": "q = (1/5, 0, −1/9)", "equivalent_wavevectors": 2, "frequency_cm-1": 17, "speed_km_per_s": 2.3, "lifetime_ps": 33, "percent_of_heat": 2.2}, {"branch": 1, "at": "q = (1/5, 0, 0)", "equivalent_wavevectors": 2, "frequency_cm-1": 24, "speed_km_per_s": 2.7, "lifetime_ps": 21, "percent_of_heat": 2.0}, {"branch": 2, "at": "q = (0, 1/9, 1/9)", "equivalent_wavevectors": 4, "frequency_cm-1": 24, "speed_km_per_s": 2.5, "lifetime_ps": 14, "percent_of_heat": 1.9}, {"branch": 1, "at": "q = (0, 0, 1/9)", "equivalent_wavevectors": 2, "frequency_cm-1": 19, "speed_km_per_s": 2.3, "lifetime_ps": 26, "percent_of_heat": 1.8}], "heat_capacity_weighted_anharmonic_linewidth_percent_of_frequency": 6.6, "cubic_forces_at_classical_thermal_displacements_percent_of_harmonic": 23, "four_phonon_percent_of_heat_carrying_phonons_scattering": 20, "tunnelling_percent_of_conductivity": 25}, "ground_state": {"method": "r²SCAN+U", "program": "dft", "energy_above_hull_meV_per_atom": 46, "magnetic_order": "ferrimagnetic"}, "notes_on_the_results": {"notes": ["The direction of the lowest principal value lies along b.", "The conductivity would be 20% higher without four-phonon scattering, and 1% lower in the relaxation-time approximation.", "Our own correction for the longest sound waves, which phono3py's mesh samples poorly, gives 11% of the conductivity.", "The grains' walls are taken to scatter every phonon. The conductivity in grains includes 0.38 W/(m K) of tunnelling, which was calculated again with the walls' scattering added to the modes' widths. The values by axis within one grain include tunnelling.", "Tunnelling isn't calculated again for the mean values without four-phonon scattering and with one isotope of each element, but is held at 0.37 W/(m K).", "By the fitted force constants, the lowest optical mode at Γ is 85 cm⁻¹, with 62% of its kinetic energy on Te, 18% on O (12% on O1) and 13% on Co; and the lowest mode of the waves that double the cell, at q = (1/2, 1/2, 0), is 46 cm⁻¹, with 55% of its kinetic energy on Te, 18% on O, 17% on Co and 11% on Ni. A mode can be low because its atoms are heavy, so these shares needn't show which atom is held most loosely.", "At 600 K its phonons are strongly damped. Heat then also shifts their frequencies, which is left out, and can change the value by a third or more.", "A separate calculation of its harmonic spectrum, by frozen waves, found no imaginary mode at its own wavevectors."]}, "run_times": {"this_property": ["Drawing of randomly displaced supercells: 2 s on 4 vCPUs (Intel Xeon).", "r²SCAN+U single point, 128 runs (spin-polarised): from 10 s (50 atoms, 4 k-points) to 80 s (50 atoms, 12 k-points) on 16 vCPUs, summing to 69 min.", "r²SCAN+U single point, 18 runs (30 atoms, spin-polarised): from 25 s (6 k-points) to 1.7 min (9 k-points) on 4 vCPUs (Intel Xeon), summing to 15 min.", "PBEsol+U single point, 5 runs (10 atoms, spin-polarised): from 9 s (48 k-points, light settings) to 42 s (294 k-points) on 4 vCPUs (Intel Xeon), summing to 87 s.", "PBEsol+U search for the lowest filling of the orbitals, 2 runs (10 atoms, 3×3×3 k-mesh, spin-polarised, light settings): 11 to 28 s each on 4 vCPUs (Intel Xeon).", "PBEsol+U relaxation (10 atoms, 4×4×4 k-mesh, spin-polarised, 8 steps): 35 s on 4 vCPUs (Intel Xeon).", "PBEsol+U single point with band energies, 2 runs (10 atoms, 294 k-points, spin-polarised): 16 s (bands at 43 k-points) and 28 s (bands at 136 k-points) on 16 vCPUs (Intel Xeon).", "PBEsol+U single point with band energies (10 atoms, 294 k-points, bands at 15 k-points, spin-polarised): 28 s on 4 vCPUs (Intel Xeon).", "PBEsol+U DFPT permittivity and Born charges with their ground state (10 atoms, 96 k-points, further k-points of its own for the field's response, spin-polarised): 51 s on 16 vCPUs (Intel Xeon).", "phono3py and FourPhonon, phonon Boltzmann transport with three-phonon scattering and randomly sampled four-phonon processes, after a fit of force constants to given forces (10 atoms, 810 three-phonon q-points): 6.4 min on 16 vCPUs (AMD EPYC).", "Together these used 22 vCPU-hours."]}}